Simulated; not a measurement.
{"formula": "Cs2PtTeSe", "space_group": "Imm2", "property": "Bader charges", "method": {"name": "r²SCAN+rVV10, with Bader's analysis of the density", "program": "our DFT code", "known_error": "In our tests on over 100 crystals, our DFT code's and VASP's mean charges of an element differed by 0.01 e in the median, and by about 0.3 e at most, in perchlorates, where our DFT code's match a calculation with all the electrons."}, "notes": ["A Bader charge is not an oxidation state: in a salt it's usually smaller, and in an alloy it also counts how the atoms share the space.", "Our own script averages the atoms' charges, and gives any maximum of the density on a bond between two like atoms of a non-metal or metalloid to those atoms.", "The values leave out spin–orbit coupling.", "The remaining notes are on the crystal's structure and ground state.", "Without spin–orbit coupling, a narrow gap in r²SCAN+rVV10 of a compound of Sb, Te, Hg or Tl can be too wide as well as too narrow."], "structure": {"cell": {"a": 3.926, "b": 10.944, "c": 8.034}, "sites": [["Cs", "4d", 0, 0.196, 0], ["Pt", "2a", 0, 0, 0.474], ["Te", "2b", 0, 0.5, 0.1912], ["Se", "2b", 0, 0.5, 0.7754]], "relaxed_in": "r²SCAN+rVV10", "starting_structure": "a calculated one from the Open Quantum Materials Database"}, "values": {"mean_charges_e": {"Cs": 0.75, "Pt": -0.34, "Te": -0.45, "Se": -0.72}, "mean_basin_volumes_Å3": {"Cs": 37.1, "Pt": 27.1, "Te": 38.5, "Se": 32.7}}, "ground_state": {"method": "r²SCAN+rVV10", "program": "our DFT code", "energy_above_hull_meV_per_atom": 15, "magnetic_order": "none"}, "run_times": {"this_property": ["Our DFT code, r²SCAN+rVV10 single point with Bader charges (5 atoms, 288 k-points): 35 s on 4 vCPUs (Intel Xeon)."]}}